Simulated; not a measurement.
{"step": "HCO* → CH* + O*", "face": "CoSi₂(110)", "about": "Part of a network of reactions for the thermal atomic layer deposition of CoSi2 on itself. The slab was cut from the crystal at rev-vdW-DF2's lattice (a = 5.349 Å), and is 7.6 Å thick, with its lowest 60% of atoms held and Co and Si outermost. In rev-vdW-DF2 its surface energy is 16% above that of the lowest face that was tried, (111), at chemical potentials midway between those of the film's equilibria with its two neighbouring solids. In rev-vdW-DF2's tests of this slab with Cl, CO and an adatom, a finer k-mesh than the energies' moved an energy of adsorption by up to 0.03 eV (1.8%), a wider cell (where the site was the same) by 0.02 eV (1.3%), and more held layers by 0.03 eV (1.8%), where the percentages are of those energies' mean size.", "method": "Plane-wave PAW DFT in our DFT code. rev-vdW-DF2 made the structures and vibrations, from starts that learned potentials proposed, and r²SCAN+rVV10, optB88-vdW and RPBE are single points on those structures. optB88-vdW is close kin to rev-vdW-DF2, so their agreement shows little, and RPBE has no dispersion, so it binds large fragments too weakly. A star marks what is adsorbed. Each fragment is alone in its cell on a clean face, where a film that grows is crowded and rough. Energies are electronic, with no zero-point energy unless they say so. The slab is Co30Si60, with its lowest 54 atoms held, in a cell of 1.21 nm² by 22.5 Å, with a dipole correction. Its k-mesh is 2×2 shifted for structures and 3×3 shifted for energies, which are extrapolated from a Gaussian smearing of 0.2 eV. Each energy had a search for lower electronic states. rev-vdW-DF2's also tested for a magnet, and the other methods have spin only where it found one. Wavenumbers are with the slab held still, so by the reduced mass the stretch of a bond to one of its atoms is too low, by up to about half where that atom is much the lighter. Reactants and products are each at their lowest found, and apart, from runs that aren't among those timed here. Atoms count as bonded within 1.22 times the sum of their covalent radii plus 0.1 Å, and hollows of different stacking aren't told apart.", "search": "The learned potential PET-MAD began 18 scans and 40 guesses with the bonds half made, and refined the lowest, which it also tried at 24 other places. Another learned potential climbed from 32 copies of the lowest tops. DFT tried 1 of the lowest paths, and a lower one may exist. Moves between sites and conformers are taken to be faster than the step. One calculator jumped between all these structures, which is the likely cause of any warning on its trajectory's energy.", "known_errors": ["Against 15 barriers of small molecules on Ru, Rh, Ir and NiAl, derived from measurements (three are those of functionals that match molecular beams, one of them RPBE), the mean absolute error was 0.41 eV (46% of the mean size) in rev-vdW-DF2, 0.50 (55%) in r²SCAN+rVV10, 0.35 (39%) in optB88-vdW and 0.16 (18%) in RPBE. On average rev-vdW-DF2 put the 7 from the gas 0.56 eV (77%) too low, the 5 splittings on the surface 0.29 eV (31%) too low and the 3 recombinations 0.28 eV (22%) too high. In rev-vdW-DF2, 29 differences between them of over 0.2 eV (0.87 on average) were 58% off, and 86% had the right sign. So rev-vdW-DF2 missed our pass mark (0.2 eV and 25%, with differences under 50% off and 85% right in sign). RPBE met it. Trends between faces are barely tested. No measured case had a halogen, a precursor or a large ligand, or was on Mo or a silicide.", "A random 162 steps were searched again on PET-MAD alone, about three times as hard and from another seed. In rev-vdW-DF2 its top was over 0.1 eV lower (about 14% of a typical barrier) in 24, and that much higher in 11. Only 10 of the lower ones were converged saddles that lead to the products, and those were at most 0.5 eV lower.", "As a test of the program alone, VASP made r²SCAN+rVV10 single points on the same structures for 1099 steps of smaller fragments without spin. Its barriers differed from our DFT code's by a mean 0.004 eV (0.6% of their mean size), and by at most 0.03."], "outcome": "The top is a saddle that was converged on DFT's forces, with a negative curvature along its mode. DFT relaxations from its two sides gave the structures before and after it. Those could stop at 0.05 eV/Å, so either may be a shelf and no true minimum.", "top_above_the_reactants_eV": {"rev-vdW-DF2": 0.43, "r²SCAN+rVV10": 0.47, "optB88-vdW": 0.46, "RPBE": 0.55, "range": "0.12 eV, 25% of their mean size (0.04 eV without RPBE)"}, "reaction_energy_eV": {"rev-vdW-DF2": -1.52, "r²SCAN+rVV10": -1.79, "optB88-vdW": -1.5, "RPBE": -1.47, "range": "0.32 eV, 20% of their mean size (0.29 eV without RPBE)", "signs": "agree"}, "rates": {"about": "By transition-state theory, at kT/h over the highest in free energy of the top and the two sides, with no tunnelling, diffusion or count of equivalent paths. Where two fragments meet, a constant is per site, and is to be multiplied by both coverages. The adsorbate's atoms vibrate harmonically on a rigid slab, with imaginary modes and those under 50 cm⁻¹ raised to that, which understates the entropy of what is loosely bound.", "°C": [200, 300, 400], "forward": {"rev-vdW-DF2_zero_point_change_to_the_top_eV": -0.07, "rev-vdW-DF2_prefactor_over_the_top_at_300_°C_per_s": "4.0e+12", "log10_rate_constant_per_s": {"rev-vdW-DF2": [8.7, 9.4, 9.9], "r²SCAN+rVV10": [8.3, 9.1, 9.7], "optB88-vdW": [8.4, 9.2, 9.7], "RPBE": [7.4, 8.4, 9.0], "range": [1.3, 1.0, 0.9], "range_without_RPBE": [0.4, 0.3, 0.2]}}, "backward": {"rev-vdW-DF2_zero_point_change_to_the_top_eV": -0.04, "rev-vdW-DF2_prefactor_over_the_top_at_300_°C_per_s": "9.3e+12", "log10_rate_constant_per_s": {"rev-vdW-DF2": [-7.4, -3.8, -1.3], "r²SCAN+rVV10": [-10.7, -6.5, -3.6], "optB88-vdW": [-7.6, -3.9, -1.4], "RPBE": [-8.2, -4.4, -1.8], "range": [3.3, 2.7, 2.3], "range_without_RPBE": [3.3, 2.7, 2.3]}}}, "in_rev-vdW-DF2": {"apart": {"HCO*": "C to 1 Si; O to 1 Si", "CH*": "C to 2 Co and 2 Si", "O*": "O to 2 Si"}, "along_the_path": {"before": {"eV_against_the_top_on_the_structures_mesh": -0.27, "parting_C1–O3_Å": 1.4, "bonded": "C to 1 Co and 1 Si; O to 1 Si"}, "top": {"eV_against_the_top_on_the_structures_mesh": 0.0, "parting_C1–O3_Å": 1.76, "bonded": "C to 1 Co and 1 Si; O to 2 Si"}, "after": {"eV_against_the_top_on_the_structures_mesh": -1.05, "parting_C1–O3_Å": 3.05, "bonded": "C to 1 Co and 1 Si; O to 2 Si"}}, "at_the_top": {"bonds_to_the_slab_Å": {"C1–Co(s)": [1.89], "C1–Si(s)": [1.93], "O3–Si(s)": [1.78, 1.85]}, "own_bonds_Å": {"C1–H2": 1.09, "C1–O3": 1.76}, "bader_charge_e": -1.95, "bader_charges_e": {"C1": -0.69, "H2": 0.1, "O3": -1.36}, "work_function_eV": {"clean": 5.09, "with_it": 4.96}, "d_band_centre_of_the_bonded_atoms_when_clean_eV": -1.17, "largest_move_of_a_slab_atom_Å": 0.27, "wavenumbers_cm-1": "360i 284 324 452 484 539 701 1054 3048", "structure_Å": "C1 0.00 0.00 1.18; H2 0.11 0.00 2.27; O3 -0.51 -1.68 1.06; Co(s) 1.47 0.27 0.02; Si(s) -0.65 1.50 0.15; Si(s) -1.76 -2.59 0.04; Si(s) 0.85 -1.91 -0.07"}}, "run_times": ["a search for a fragment's poses with the learned potential PET-MAD (93 atoms): 383 s on 16 vCPUs (AMD EPYC).", "a search for a step's saddles with the learned potential PET-MAD (93 atoms): 973 s on 16 vCPUs (Intel Xeon).", "rev-vdW-DF2 search for a saddle and its ends in our DFT code, with the learned potential PET-MAD choosing the steps (93 atoms): 1,243 s on 16 vCPUs (Intel Xeon).", "rev-vdW-DF2 relaxation of a slab in our DFT code (90 atoms): 25 s on 16 vCPUs (AMD EPYC).", "rev-vdW-DF2 single point on a slab in our DFT code, with a search for lower electronic states, 3 runs (90 to 93 atoms): 28 to 351 s each on 16 vCPUs (AMD EPYC).", "r²SCAN+rVV10 single point on a slab in our DFT code, with a search for lower electronic states, 2 runs (90 to 93 atoms): 169 to 234 s each on 16 vCPUs (Intel Xeon).", "optB88-vdW single point on a slab in our DFT code, with a search for lower electronic states, 2 runs (90 to 93 atoms): 46 to 79 s each on 16 vCPUs (AMD EPYC, Intel Xeon).", "RPBE single point on a slab in our DFT code, with a search for lower electronic states, 2 runs (90 to 93 atoms): 50 to 51 s each on 16 vCPUs (AMD EPYC, Intel Xeon).", "searches for saddles and their ends with a learned potential, and not DFT (93 atoms): 13 s on one shared H100.", "rev-vdW-DF2 force constants of an adsorbate by finite differences in our DFT code (93 atoms): 472 s on 16 vCPUs (Intel Xeon)."]}